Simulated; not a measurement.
{"material": "amorphous SiO₂/largely crystalline HfO₂ with an oxide layer of 75% Ba and 25% Po", "family": "dipole layers between amorphous silica and largely crystalline hafnia", "design": {"dopant": "Ba", "codopant": "Po", "share": 25}, "added_cations_1e14_per_cm2": {"Ba": 5.44, "Po": 1.81}, "method": "Learned potentials made this structure. NEP89 quenched the two films, and PET-MAD relaxed them, and then, with every mass set to 25 u, melted the middle of the stack at 5000 K, held it at 3200 K for 4.5 ps, cooled it to 1400 K in 9 ps and then to 100 K, and relaxed it. r²SCAN at 500 eV (PAW, Γ point, dipole correction) then relaxed it for up to 12 steps, towards 0.12 eV/Å. Atoms tagged 0 stayed where the potentials put them, and those tagged 2 moved as one body. The undoped stacks' and crystalline oxides' values were calculated beforehand in the DFT code, with the same PAW files. A threshold shift is the vacuum step of a blank, which is the same stack with a layer of HfO₂, less this stack's.", "check_against_measurements": "This method missed its check: for six elements, differences between mean shifts were 0.32 V off, where 0.25 was allowed and predicting no change gives 0.44. That supports a large change's direction, and not its size. The other quantities are unchecked. No measured shift was compared for Ba. No measured shift was compared for Po.", "limits": "There is no silicon channel, gate metal or fixed charge, and the layer was put at the interface by hand. The potentials have no explicit long-range electrostatics. PET-MAD's energies favour large dipoles more than r²SCAN's do, so it probably exaggerates differences between layers. The slab's free faces can set its gap. The melt's height is fixed by an assumed volume for each oxide, which the added thickness mostly repeats.", "note": "This is one small glass. Its step scatters from glass to glass by 0.6 to 1.2 V, depending on the layer, so only the mean of many is a prediction. A state's shares are as the DFT code divides it among the atoms, and another division would give other shares.", "zero_of_the_shifts": "The blank only adds HfO₂ to HfO₂, which should shift nothing, yet its vacuum step lies 0.26 ± 0.05 V from that of the stack with no layer, for an unknown cause. So the zero of these shifts is unsure by about that much, and those from the blank were mostly more negative than the measured ones.", "threshold_shift_of_all_cells_V": {"mean": -1.208, "standard_error": 0.083, "cells": 128, "mean_from_the_stack_with_no_layer": -0.944}, "r2SCAN": {"vacuum_step_hafnia_less_silica_eV": -0.652, "slab_gap_eV": 2.097, "highest_filled_state_shares": {"O": 0.95, "Si": 0.0, "Hf": 0.05, "Ba": 0.0, "Po": 0.0}, "lowest_empty_state_shares": {"O": 0.51, "Si": 0.02, "Hf": 0.0, "Ba": 0.03, "Po": 0.43}, "threshold_shift_V": -1.206, "largest_force_left_eV_per_angstrom": 0.057, "dopants": {"Ba": {"effective_coordination_number": 4.69, "oxygen_bond_angstrom": 2.645, "share_of_its_oxygens_on_Si": 0.52, "share_of_its_oxygens_on_Hf": 0.52}, "Po": {"effective_coordination_number": 3.11, "oxygen_bond_angstrom": 2.06, "share_of_its_oxygens_on_Si": 0.71, "share_of_its_oxygens_on_Hf": 0.14}}, "Si_O_Si_bridges": 41, "oxygens_on_one_Si": 14, "O_O_bonds": 0}, "structure_from_the_learned_potentials": {"cell_angstrom": [10.5, 10.5, 30.0], "elements": "O O Si O Si O O O O O Si Si O O O O O O O Si O O Si O O O O O Si O O O O Si O Si O Si O O Si O O O Si O O O Si O Si Si Si Si Si O O O O O O O O O Si Si Si Si O Si O Si Hf O O O Hf Hf O O O O O O Hf Hf O O O O O O O O O O O O O O O Hf Hf O O Hf Hf O O Hf Hf O O O Hf O O Hf Hf Hf O Hf O O O O O Hf O O Hf Hf O Hf O O O O Hf Hf O O Hf Hf Ba O O O Ba Po O O O Ba O Ba Po O Ba O Ba O", "tags": "000100110111100000111011001101010000010101100100101111111100111110000000112212212121222121111221222222112111122221221122112121122211211112121112111111111111111111", "positions_angstrom": [[3.497, 2.172, 6.352], [4.709, 10.22, 8.68], [0.591, 2.062, 8.714], [7.377, 2.512, 9.421], [2.102, 1.363, 6.363], [1.678, 7.81, 5.255], [0.744, 2.15, 10.302], [2.244, 2.482, 12.387], [9.574, 1.588, 8.371], [8.765, 0.726, 10.702], [5.061, 5.182, 11.647], [7.32, 3.539, 10.65], [4.185, 4.441, 12.769], [1.025, 2.388, 5.697], [9.637, 4.157, 6.446], [4.038, 8.484, 5.907], [7.383, 0.137, 8.322], [5.687, 0.768, 6.512], [4.507, 8.624, 10.74], [2.917, 3.602, 13.386], [8.307, 4.807, 10.321], [10.448, 8.305, 8.988], [4.596, 1.01, 9.654], [5.796, 3.979, 10.878], [1.365, 6.654, 7.635], [8.922, 6.267, 8.066], [7.149, 7.101, 9.93], [2.29, 7.746, 9.905], [2.509, 8.99, 6.013], [7.598, 1.226, 17.563], [2.26, 10.498, 5.487], [3.152, 1.213, 10.292], [4.19, 7.248, 8.283], [8.236, 1.189, 9.19], [9.948, 6.637, 5.72], [6.011, 10.142, 7.654], [7.526, 5.428, 6.026], [3.884, 7.438, 9.881], [5.747, 3.474, 6.427], [6.593, 8.752, 12.036], [4.978, 2.168, 6.967], [6.598, 9.751, 16.005], [7.831, 2.835, 11.998], [4.911, 2.234, 8.61], [9.001, 5.64, 6.574], [6.234, 6.156, 12.271], [5.216, 6.1, 6.387], [1.629, 1.094, 7.911], [9.597, 2.578, 14.659], [0.963, 3.523, 8.074], [7.166, 7.32, 11.562], [7.779, 5.814, 9.15], [5.229, 9.668, 11.777], [1.862, 1.426, 11.215], [6.417, 0.151, 17.276], [4.153, 6.027, 10.625], [1.864, 4.792, 13.809], [1.291, 0.0, 11.747], [6.573, 4.87, 8.48], [2.074, 9.091, 7.565], [7.65, 0.371, 13.06], [5.577, 0.568, 10.897], [9.854, 1.748, 13.164], [4.438, 10.082, 13.081], [8.536, 1.377, 12.243], [6.244, 4.941, 6.873], [4.938, 7.596, 6.915], [1.471, 7.997, 8.561], [6.199, 8.6, 7.187], [1.042, 6.544, 6.036], [1.518, 5.007, 5.752], [0.704, 3.779, 6.472], [9.926, 3.964, 20.655], [2.913, 10.136, 18.981], [6.354, 6.446, 22.93], [9.854, 3.923, 22.74], [4.508, 6.233, 19.117], [8.104, 5.331, 23.222], [8.1, 9.21, 24.676], [7.915, 10.305, 21.142], [6.354, 3.922, 22.738], [6.009, 2.055, 19.95], [2.854, 6.445, 22.932], [0.922, 7.686, 12.301], [4.603, 5.332, 23.222], [1.102, 0.083, 23.208], [8.107, 6.771, 24.742], [9.572, 0.004, 19.195], [9.853, 1.202, 22.922], [2.642, 4.992, 19.121], [8.417, 2.697, 20.391], [10.072, 7.824, 18.789], [4.691, 4.793, 20.79], [4.601, 9.211, 24.68], [4.604, 6.77, 24.745], [8.391, 6.76, 17.071], [6.351, 9.174, 22.727], [4.602, 3.957, 24.691], [9.854, 6.448, 22.92], [4.602, 1.515, 24.737], [9.854, 9.177, 22.725], [6.354, 7.92, 24.313], [1.165, 6.441, 19.319], [6.985, 4.781, 18.852], [2.854, 9.172, 22.726], [6.284, 8.744, 20.615], [8.196, 6.492, 19.112], [1.133, 5.143, 21.133], [9.679, 4.224, 14.4], [1.102, 5.331, 23.221], [9.854, 7.919, 24.307], [1.104, 3.957, 24.693], [1.103, 1.514, 24.739], [3.308, 2.447, 19.156], [2.854, 7.92, 24.313], [2.853, 1.198, 22.921], [0.188, 9.313, 16.043], [4.445, 0.877, 19.199], [9.854, 2.664, 24.32], [6.353, 2.664, 24.318], [1.117, 10.276, 21.127], [7.88, 1.013, 19.538], [8.102, 3.957, 24.695], [9.907, 5.208, 19.109], [2.852, 3.921, 22.737], [4.614, 10.337, 21.025], [1.206, 6.355, 17.227], [4.602, 0.082, 23.206], [1.099, 6.77, 24.742], [6.353, 1.198, 22.924], [10.267, 7.517, 16.699], [2.627, 3.669, 20.561], [8.103, 1.515, 24.741], [2.837, 8.936, 20.595], [3.445, 2.779, 14.642], [0.889, 2.718, 20.192], [4.57, 7.755, 20.92], [1.102, 9.21, 24.679], [9.954, 9.1, 20.584], [8.103, 0.085, 23.207], [4.985, 0.948, 17.206], [6.301, 10.023, 18.874], [6.565, 3.875, 20.547], [2.853, 2.664, 24.316], [7.031, 4.665, 16.317], [2.927, 7.496, 19.043], [4.698, 5.488, 17.332], [8.122, 5.177, 21.126], [2.587, 4.289, 16.633], [10.327, 8.835, 11.125], [8.204, 7.878, 20.626], [8.07, 2.452, 15.116], [6.278, 7.294, 19.105], [5.753, 1.44, 14.412], [1.084, 7.807, 20.812], [0.931, 0.942, 17.992], [0.033, 5.645, 13.188], [8.714, 7.326, 12.061], [1.787, 0.144, 14.346], [10.173, 6.858, 14.698], [8.28, 8.961, 14.491], [0.337, 2.077, 15.571]]}, "structure_after_r2SCAN": {"cell_angstrom": [10.5, 10.5, 30.0], "elements": "O O Si O Si O O O O O Si Si O O O O O O O Si O O Si O O O O O Si O O O O Si O Si O Si O O Si O O O Si O O O Si O Si Si Si Si Si O O O O O O O O O Si Si Si Si O Si O Si Hf O O O Hf Hf O O O O O O Hf Hf O O O O O O O O O O O O O O O Hf Hf O O Hf Hf O O Hf Hf O O O Hf O O Hf Hf Hf O Hf O O O O O Hf O O Hf Hf O Hf O O O O Hf Hf O O Hf Hf Ba O O O Ba Po O O O Ba O Ba Po O Ba O Ba O", "tags": "000100110111100000111011001101010000010101100100101111111100111110000000112212212121222121111221222222112111122221221122112121122211211112121112111111111111111111", "positions_angstrom": [[3.497, 2.172, 6.352], [4.709, 10.22, 8.68], [0.591, 2.062, 8.714], [7.385, 2.512, 9.425], [2.102, 1.363, 6.363], [1.678, 7.81, 5.255], [0.762, 2.16, 10.3], [2.239, 2.441, 12.432], [9.574, 1.588, 8.371], [8.752, 0.686, 10.684], [5.078, 5.165, 11.649], [7.352, 3.517, 10.674], [4.161, 4.42, 12.732], [1.025, 2.388, 5.697], [9.637, 4.157, 6.446], [4.038, 8.484, 5.907], [7.383, 0.137, 8.322], [5.687, 0.768, 6.512], [4.463, 8.636, 10.734], [2.994, 3.506, 13.433], [8.333, 4.784, 10.317], [10.448, 8.305, 8.988], [4.599, 1.009, 9.659], [5.83, 3.964, 10.893], [1.365, 6.654, 7.635], [8.922, 6.267, 8.066], [7.153, 7.075, 9.937], [2.282, 7.698, 9.903], [2.509, 8.99, 6.013], [8.117, 1.056, 17.65], [2.26, 10.498, 5.487], [3.164, 1.24, 10.304], [4.19, 7.248, 8.283], [8.236, 1.189, 9.19], [9.948, 6.637, 5.72], [6.011, 10.142, 7.654], [7.526, 5.428, 6.026], [3.882, 7.424, 9.884], [5.747, 3.474, 6.427], [6.579, 8.736, 11.99], [4.978, 2.168, 6.967], [6.929, 9.614, 16.13], [7.87, 2.784, 12.002], [4.911, 2.234, 8.61], [9.001, 5.64, 6.574], [6.248, 6.136, 12.276], [5.216, 6.1, 6.387], [1.629, 1.094, 7.911], [9.695, 2.422, 14.622], [0.963, 3.523, 8.074], [7.177, 7.309, 11.572], [7.786, 5.797, 9.157], [5.231, 9.655, 11.768], [1.863, 1.416, 11.223], [6.874, 0.051, 17.394], [4.18, 6.015, 10.618], [1.955, 4.675, 13.964], [1.296, -0.029, 11.69], [6.573, 4.87, 8.48], [2.074, 9.091, 7.565], [7.652, 0.28, 13.049], [5.579, 0.555, 10.892], [9.882, 1.585, 13.127], [4.448, 10.051, 13.083], [8.526, 1.3, 12.238], [6.244, 4.941, 6.873], [4.938, 7.596, 6.915], [1.471, 7.997, 8.561], [6.199, 8.6, 7.187], [1.042, 6.544, 6.036], [1.518, 5.007, 5.752], [0.704, 3.779, 6.472], [10.395, 3.904, 20.779], [3.371, 10.081, 19.083], [6.826, 6.358, 23.05], [10.326, 3.835, 22.86], [4.984, 6.171, 19.247], [8.575, 5.242, 23.342], [8.571, 9.122, 24.796], [8.391, 10.23, 21.246], [6.826, 3.833, 22.858], [6.493, 1.958, 20.08], [3.325, 6.357, 23.051], [0.907, 7.761, 12.364], [5.075, 5.243, 23.342], [1.574, -0.005, 23.328], [8.578, 6.683, 24.862], [10.09, -0.038, 19.325], [10.324, 1.114, 23.042], [3.101, 4.928, 19.191], [8.899, 2.643, 20.419], [10.491, 7.758, 18.884], [5.138, 4.709, 20.913], [5.073, 9.122, 24.8], [5.075, 6.682, 24.865], [8.776, 6.616, 17.219], [6.822, 9.086, 22.846], [5.073, 3.869, 24.811], [10.325, 6.36, 23.04], [5.073, 1.427, 24.856], [10.325, 9.088, 22.844], [6.826, 7.832, 24.432], [1.621, 6.384, 19.394], [7.354, 4.718, 19.0], [3.325, 9.083, 22.846], [6.742, 8.668, 20.748], [8.625, 6.395, 19.276], [1.607, 5.085, 21.232], [9.681, 4.066, 14.251], [1.574, 5.243, 23.341], [10.325, 7.83, 24.427], [1.576, 3.869, 24.813], [1.574, 1.426, 24.858], [3.792, 2.377, 19.312], [3.325, 7.832, 24.433], [3.324, 1.109, 23.04], [0.401, 9.175, 16.002], [4.919, 0.803, 19.331], [10.325, 2.576, 24.44], [6.824, 2.575, 24.438], [1.595, 10.2, 21.237], [8.364, 0.923, 19.642], [8.574, 3.868, 24.814], [10.362, 5.131, 19.213], [3.323, 3.833, 22.857], [5.082, 10.246, 21.133], [1.614, 6.324, 17.283], [5.073, -0.007, 23.326], [1.57, 6.681, 24.862], [6.824, 1.11, 23.044], [10.592, 7.423, 16.82], [3.104, 3.639, 20.674], [8.574, 1.426, 24.86], [3.295, 8.867, 20.705], [3.606, 2.676, 14.643], [1.361, 2.682, 20.269], [5.027, 7.66, 21.028], [1.573, 9.121, 24.798], [10.418, 9.034, 20.703], [8.574, -0.004, 23.327], [5.479, 0.924, 17.344], [6.758, 9.943, 18.99], [7.023, 3.769, 20.686], [3.325, 2.575, 24.436], [7.428, 4.541, 16.467], [3.392, 7.428, 19.146], [5.151, 5.496, 17.413], [8.586, 5.094, 21.23], [3.085, 4.368, 16.688], [10.338, 8.812, 11.135], [8.666, 7.798, 20.762], [8.185, 2.283, 15.135], [6.738, 7.245, 19.228], [5.851, 1.23, 14.587], [1.535, 7.734, 20.895], [1.421, 1.008, 18.177], [0.188, 5.519, 13.29], [8.724, 7.332, 12.06], [1.91, 0.023, 14.33], [10.323, 6.667, 14.808], [8.613, 8.954, 14.546], [0.471, 1.97, 15.486]]}, "run_times": ["melt and quench of 2 cells with the learned potential PET-MAD, 64 runs (162 atoms): 1,970 to 12,846 s each on 4 vCPUs (AMD EPYC, Intel Xeon).", "r²SCAN relaxation, 128 runs (162 atoms): 371 to 2,532 s each on 16 vCPUs (AMD EPYC, Intel Xeon).", "HSE06 single point, 4 runs (162 atoms): 584 to 1,464 s each on 16 vCPUs (AMD EPYC, Intel Xeon)."]}